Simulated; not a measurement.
{"material": "amorphous Al₇₆Zr₁₉Ti₅ oxide", "nominal_atomic_percent": {"Al": 29.01, "O": 61.83, "Ti": 1.91, "Zr": 7.25}, "how_its_cells_were_made": "The learned potential PET-MAD-S 1.6 cooled 6 melts of about 99 atoms (starting temperature 3000 to 3200 K) at 66 to 70 K/ps, with its pressure corrected to DFT's, to 45% of their starting temperature, and then to 300 K in a few ps. VASP, in r²SCAN+rVV10 without spin, then relaxed each glass's atoms and volume at 0 K. Springs kept the hot anions from pairing. So fast a quench leaves more disorder than a real glass has, and the composition may really crystallise or unmix.", "cell": "Number 5 of 6. One cell's values scatter about the glass's.", "atoms_in_the_cell": {"Al": 28, "O": 60, "Ti": 2, "Zr": 7}, "structure": {"method": "A learned potential's quench, last relaxed in r²SCAN+rVV10 by our DFT code.", "cubic_cell_side_angstrom": 10.236, "positions_angstrom": {"Al": [[7.12, 9.69, 2.09], [5.46, 4.53, 2.29], [4.8, 4.33, 7.96], [0.77, 9.78, 3.53], [1.41, 6.6, 9.99], [0.46, 7.9, 7.49], [1.76, 0.19, 6.4], [3.88, 5.93, 0.5], [7.94, 3.17, 8.46], [4.5, 1.56, 6.39], [7.44, 2.56, 0.71], [4.35, 7.18, 6.26], [9.23, 4.68, 5.41], [1.69, 5.56, 6.81], [1.04, 2.4, 4.12], [3.62, 9.49, 8.33], [2.19, 3.92, 1.84], [3.78, 1.53, 10.18], [0.42, 2.63, 7.12], [6.54, 5.45, 10.15], [4.13, 1.87, 3.25], [8.93, 0.31, 7.09], [8.77, 10.01, 10.18], [8.75, 7.21, 0.27], [0.33, 2.53, 0.09], [6.36, 0.58, 8.63], [2.54, 3.7, 9.15], [0.97, 10.01, 9.12]], "O": [[6.74, 2.16, 9.2], [6.91, 4.61, 8.33], [4.97, 3.25, 6.42], [0.46, 3.48, 1.6], [10.16, 1.08, 3.56], [8.15, 0.46, 5.5], [4.88, 5.52, 9.33], [2.53, 2.7, 3.27], [5.48, 9.01, 1.86], [5.49, 6.3, 1.33], [9.89, 3.49, 4.2], [6.2, 3.85, 0.85], [8.12, 3.14, 2.34], [4.89, 0.09, 9.43], [2.61, 10.22, 9.79], [4.19, 1.09, 1.66], [7.97, 5.76, 1.08], [5.47, 5.74, 6.51], [10.08, 8.58, 9.32], [7.27, 8.44, 3.67], [0.04, 6.48, 0.81], [2.36, 2.59, 0.45], [1.34, 5.44, 2.98], [7.59, 3.66, 5.22], [1.86, 9.0, 7.71], [1.06, 6.45, 8.27], [5.9, 0.62, 6.92], [3.27, 0.67, 7.21], [2.97, 4.63, 7.65], [8.95, 5.84, 4.04], [4.13, 2.85, 8.97], [0.97, 3.05, 8.72], [8.28, 8.71, 1.07], [10.19, 8.23, 3.62], [7.98, 10.13, 8.57], [0.42, 0.7, 7.61], [2.26, 5.07, 0.06], [3.4, 7.64, 2.87], [3.77, 4.7, 1.9], [5.96, 5.55, 3.77], [5.3, 3.21, 3.58], [2.93, 6.35, 5.61], [9.53, 8.87, 6.61], [7.62, 0.79, 0.96], [4.92, 8.23, 4.94], [0.58, 6.89, 5.85], [6.84, 0.69, 3.4], [0.41, 4.34, 6.46], [1.79, 9.51, 4.92], [4.52, 0.94, 4.72], [8.44, 5.97, 6.49], [4.45, 8.11, 7.69], [8.87, 3.19, 9.98], [0.0, 0.78, 0.02], [1.78, 9.72, 2.15], [1.4, 1.92, 5.77], [2.92, 7.5, 0.21], [8.87, 2.35, 7.2], [7.08, 8.09, 6.34], [7.5, 6.95, 9.19]], "Ti": [[7.04, 6.58, 7.43], [5.89, 4.24, 5.1]], "Zr": [[9.46, 4.94, 2.24], [3.42, 9.22, 1.35], [8.32, 2.0, 3.98], [5.44, 7.43, 3.11], [8.8, 7.66, 5.07], [1.74, 7.07, 4.02], [6.26, 9.83, 5.13]]}}, "density": {"method": "The volume that VASP's r²SCAN+rVV10 gave after the learned potential's quench.", "known_error": "It was 4% from the measured density (root mean square) in 45 oxide glasses and dense films.", "g_per_cm3": 3.79}, "thermal_conductivity": {"method": "Calculated by the harmonic theory of Allen and Feldman, in r²SCAN+rVV10 without spin, by our plane-wave PAW DFT code. That relaxed the cell's atoms again at its volume, to 0.003 eV/Å, and found its force constants by perturbation theory, at 500 eV and Γ. They were interpolated to 4×4×4 wavevectors, with the long-ranged forces of the Born charges. A mode's diffusivity sums its couplings to the others by the heat flux, and we gave that sum's delta function a Gaussian's standard deviation of 1.5 meV, which is four spacings of the lower half of the modes. The modes have Bose–Einstein statistics, and the structure is frozen at every temperature. Anharmonicity, the long free paths of sound waves, any electrons' heat and a film's interfaces are left out.", "known_error": "It usually reads low, and it failed its check on films. For about 55 bulk oxide glasses at room temperature, it gave a median 0.8 of the measured value, and 0.65 to 1.1 for eight in ten. About a quarter of those were measured as diffusivities, which we multiplied by our own heat capacities. For 19 oxide and nitride films the median was 0.8 too, but that range was 0.5 to 1.6, and it predicted the changes between one laboratory's films no better than assuming none. In–Zn and In–Ga–Zn oxides read 0.45 to 0.75, and no oxide of Hf or Zr could be checked. Other temperatures are nearly unchecked, and the cold values can be much lower still, as Si₃N₄'s was at 100 K.", "cautions": ["Some of these results are doubtful; see the notes after them."], "at_300_k_w_per_m_k": 1.28, "along_x_y_and_z_at_300_k_w_per_m_k": [1.35, 1.24, 1.25], "by_temperature_w_per_m_k": {"100 K": 0.5, "150 K": 0.781, "200 K": 0.999, "250 K": 1.16, "300 K": 1.28, "400 K": 1.43, "500 K": 1.52, "600 K": 1.57}, "notes_on_the_results": {"cautions": ["In this cell, halving or doubling the Gaussian changes the value at 100 K by 11%."]}}, "dielectric_response": {"method": "Perturbation theory in r²SCAN+rVV10 by our DFT code, on a shifted 2×2×2 mesh, with the ions' part from the harmonic modes at Γ. One soft mode can dominate that part in a cell.", "known_error": "These weren't themselves checked against measurements. In 356 oxide cells both constants were a median 2% above those of a method in VASP, whose static constant erred by about 25% against measured oxides. That one was 1.6 to 1.8 times too high for five of nine films with much La or Zr, and only 0.4 to 0.6 of the four highest measured constants, those of Nb₂O₅, SrTa₂O₆, LaLuO₃ and a bismuth borate.", "electronic_dielectric_constant": 3.37, "static_dielectric_constant": 11.5, "mean_born_charges_e": {"Al": 2.9, "O": -2.05, "Ti": 4.25, "Zr": 4.75}}, "run_times": ["r²SCAN+rVV10 relaxation, perturbation theory with a field and Allen–Feldman sums in our DFT code (97 atoms): 336 s on 16 vCPUs (AMD EPYC)."]}